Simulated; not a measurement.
{"formula": "ZnCo3(P2O7)2", "space_group": "P2_1/c", "property": "electric field gradients and quadrupole couplings", "method": {"name": "r²SCAN+U (U = 2.3 eV on Co)", "program": "dft", "known_error": "In our tests on 74 crystals, none a known magnet or with a U, 83 quadrupole couplings lay typically 10% from the measured ones, but small ones can be far off, and in four salts with nearly degenerate d orbitals Fe's Mössbauer splittings were mostly 1.6 to 3 times too large."}, "notes": ["The gradients are for atoms at rest. Vzz is the tensor's principal value of largest size. A coupling is the size of eQVzz/h, for the isotope's tabulated quadrupole moment Q (Stone, IAEA, INDC(NDS)-0833, 2021). A site's number counts its element's sites in the structure's order.", "The gradients are those of the magnetic state, whose order, uneven filling of the orbitals or slight distortion can give a site a gradient or an asymmetry that the structure's symmetry forbids. Where it makes a site's atoms differ, the largest is given. An NQR line leaves out the hyperfine field of that order, which would split it.", "The remaining notes are on the crystal's structure and ground state.", "In our tests on oxides, the gap in r²SCAN with a U missed measured ones by 0.5 eV on average, and was about as often too wide as too narrow.", "r²SCAN+U can choose the wrong magnetic order, or give one to a crystal that really has none."], "caution": "Some of these results are doubtful; see the notes after them.", "values": {"sites": {"Zn": {"Vzz_1e21_V_per_m2": 9.76, "asymmetry": 0.15, "isotope": "67Zn", "quadrupole_coupling_size_MHz": 28.8, "highest_NQR_line_MHz": 8.6}, "Co1": {"Vzz_1e21_V_per_m2": 11.2, "asymmetry": 0.67, "Vzz_axis": "at 70° to its shortest bond (to O)", "isotope": "59Co", "quadrupole_coupling_size_MHz": 114, "highest_NQR_line_MHz": 23.2}, "Co2": {"Vzz_1e21_V_per_m2": -8.32, "asymmetry": 0.74, "Vzz_axis": "at 80° to its shortest bond (to O)", "isotope": "59Co", "quadrupole_coupling_size_MHz": 84.5, "highest_NQR_line_MHz": 17.1}, "P1": {"Vzz_1e21_V_per_m2": 6.51, "asymmetry": 0.51}, "P2": {"Vzz_1e21_V_per_m2": 5.99, "asymmetry": 0.17}, "O1": {"Vzz_1e21_V_per_m2": 9.61, "asymmetry": 0.83, "isotope": "17O", "quadrupole_coupling_size_MHz": 5.95, "highest_NQR_line_MHz": 1.62}, "O2": {"Vzz_1e21_V_per_m2": 8.47, "asymmetry": 0.36, "isotope": "17O", "quadrupole_coupling_size_MHz": 5.24, "highest_NQR_line_MHz": 1.53}, "O3": {"Vzz_1e21_V_per_m2": 13.7, "asymmetry": 0.28, "isotope": "17O", "quadrupole_coupling_size_MHz": 8.5, "highest_NQR_line_MHz": 2.51}, "O4": {"Vzz_1e21_V_per_m2": 8.41, "asymmetry": 0.28, "isotope": "17O", "quadrupole_coupling_size_MHz": 5.2, "highest_NQR_line_MHz": 1.54}, "O5": {"Vzz_1e21_V_per_m2": 8.99, "asymmetry": 0.97, "isotope": "17O", "quadrupole_coupling_size_MHz": 5.57, "highest_NQR_line_MHz": 1.48}, "O6": {"Vzz_1e21_V_per_m2": 8.97, "asymmetry": 0.81, "isotope": "17O", "quadrupole_coupling_size_MHz": 5.55, "highest_NQR_line_MHz": 1.52}, "O7": {"Vzz_1e21_V_per_m2": 10.3, "asymmetry": 0.66, "isotope": "17O", "quadrupole_coupling_size_MHz": 6.36, "highest_NQR_line_MHz": 1.78}}}, "structure": {"cell": {"a": 7.283, "b": 7.283, "c": 9.687, "beta": 114.02}, "sites": [["Zn", "2a", 0, 0, 0], ["Co", "2b", 0.5, 0, 0], ["Co", "4e", 0.3159, 0.1269, 0.4771], ["P", "4e", 0.0865, 0.0995, 0.6954], ["P", "4e", 0.3618, 0.7011, 0.184], ["O", "4e", 0.1229, 0.2483, 0.5988], ["O", "4e", 0.1272, 0.5599, 0.8316], ["O", "4e", 0.1596, 0.5906, 0.1515], ["O", "4e", 0.2176, 0.1265, 0.8657], ["O", "4e", 0.2955, 0.618, 0.5988], ["O", "4e", 0.4768, 0.5848, 0.116], ["O", "4e", 0.4681, 0.7122, 0.3555]], "relaxed_in": "r²SCAN+U (U = 2.3 eV on Co)", "starting_structure": "a calculated one from the Materials Project"}, "ground_state": {"method": "r²SCAN+U", "program": "dft", "energy_above_hull_meV_per_atom": 51, "magnetic_order": "antiferromagnetic"}, "notes_on_the_results": {"notes": ["By Löwdin's projections, Co1's d orbitals hold 7.20 electrons, and dxy + dx²−y² − (dxz + dyz)/2 − dz² is +0.36, with z along the axis of Vzz; Co2's d orbitals hold 7.20 electrons, and dxy + dx²−y² − (dxz + dyz)/2 − dz² is −0.30, with z along the axis of Vzz. These counts move charge from anions to cations, so they compare only between sites with like neighbours, and to about 0.03 electron. A positive imbalance makes Vzz more positive, but uneven p orbitals, which aren't counted, often outweigh it.", "Where the asymmetry is near 1, Vzz's sign and axis say little.", "The remaining notes are on the crystal's structure and ground state.", "The electrons with a U may settle in several states, and this is the lowest that a search found in this cell."]}, "run_times": {"this_property": ["r²SCAN+U single point with electric field gradients (44 atoms, 90 k-points, spin-polarised): 1.8 min on 16 vCPUs (AMD EPYC).", "r²SCAN+U single point (44 atoms, 90 k-points, spin-polarised): 4.2 min on 16 vCPUs (Intel Xeon).", "Together these used 95 vCPU-minutes."]}}